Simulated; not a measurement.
{"formula": "CuInO3", "space_group": "R3m", "property": "relaxed structure and formation energy", "method": {"name": "r²SCAN", "program": "dft", "known_error": "On oxides and halides in our tests, it missed measured formation enthalpies by 0.07 eV per atom and volumes by 1% on average. Its competing phases and elements may have used any of our builds. Put on one zero, their energies agreed within 0.13 meV per atom in nine of ten, but about one magnetic run in fifty ended in another state."}, "notes": ["A learned potential took the relaxation's first steps, and DFT finished it. No distortion of lower symmetry was looked for, except any that an order of spins or orbitals brings, so the crystal may be unstable against one.", "The hull is built from a list of measured and predicted phases of these elements, in the same method. Most of those were relaxed by a learned potential and then loosely by DFT, which in a few left the potential's cell as it was.", "In our tests the cohesive energies of 22 transition metals missed by 0.4 eV per atom on average, and a compound carries its elements' errors in proportion.", "The states at the Fermi level are averaged over about 0.1 eV.", "A label such as O1 counts that element's sites, in the structure's order.", "The formation energy is relative to fcc Cu, tetragonal In and O₂ molecules.", "Our list of phases has no other structure of this formula, so none was compared.", "The relaxed crystal is itself among the listed phases, one from the Materials Project."], "caution": "Some of these results are doubtful; see the notes after them.", "values": {"formation_energy_eV_per_atom": -1.154, "energy_above_hull_meV_per_atom": 85, "cohesive_energy_eV_per_atom": 4.12, "band_gap_eV": 0.0, "states_at_fermi_level_per_eV_per_atom": 0.34, "unenhanced_sommerfeld_coefficient_mJ_per_K2_per_mol_of_atoms": 0.8, "density_g_per_cm3": 6.67, "volume_Å3_per_atom": 11.26, "magnetic_order": "none", "dimensions_of_bonding": 3, "is_polar": true, "nearest_neighbours_Å": {"Cu–O": 1.84, "In–O": 2.16}, "neighbours": {"Cu": "5 O (2 at 1.84 and 3 at 1.97 Å) [CuO₅ trigonal bipyramid]", "In": "7 O (3 at 2.16, 3 at 2.22 and 1 at 2.63 Å)", "O1": "1 Cu at 1.84 Å and 3 In at 2.16 Å", "O2": "3 Cu at 1.97 Å and 1 In at 2.63 Å", "O3": "1 Cu at 1.84 Å and 3 In at 2.22 Å"}, "shortest_distances_of_other_pairs_Å": {"Cu–In": 3.36, "Cu–Cu": 3.4, "In–In": 3.4}, "lowest_mixture_of_other_formulas": [{"formula": "In2O3", "space_group": "Ia-3", "share_of_atoms": 0.5, "formation_energy_eV_per_atom": -1.851, "structure_is_from": "the Materials Project"}, {"formula": "Cu3O4", "space_group": "P2_1/c", "share_of_atoms": 0.467, "formation_energy_eV_per_atom": -0.668, "structure_is_by_analogy": true}, {"formula": "O2", "space_group": "C2/m", "share_of_atoms": 0.033, "formation_energy_eV_per_atom": -0.028, "structure_is_from": "the Materials Project"}], "energy_above_that_mixture_meV_per_atom": 85}, "structure": {"cell": {"a": 3.403, "c": 16.849}, "sites": [["Cu", "3a", 0, 0, 0], ["In", "3a", 0, 0, 0.4954], ["O", "3a", 0, 0, 0.1089], ["O", "3a", 0, 0, 0.3392], ["O", "3a", 0, 0, 0.8906]], "relaxed_in": "r²SCAN", "before_relaxation": {"source": "a calculated one from the Alexandria database", "space_group": "R3m", "cell": {"a": 3.449, "c": 17.109}, "sites": [["Cu", "3a", 0, 0, 0], ["In", "3a", 0, 0, 0.4951], ["O", "3a", 0, 0, 0.1093], ["O", "3a", 0, 0, 0.3402], ["O", "3a", 0, 0, 0.8905]]}}, "notes_on_the_results": {"notes": ["Through its 5 O, Cu shares edges with 3 In, and corners with 6 Cu (Cu–O–Cu 120°) and 3 In. Through its 7 O, In shares edges with 3 Cu and 6 In, and corners with 3 Cu.", "No lower state came from starting with parallel or opposed spins. The first, coarse run had moments, which died in the relaxation.", "By the formula's charges, there are holes on its Cu or its anions, which r²SCAN may spread too far. So the real crystal may have moments or a gap, as most other salts with such holes do in our calculations."]}, "run_times": {"relaxation_and_ground_state": ["The learned potential PET-MAD, first guess at the structure, which DFT may not use (5 atoms): 10 s on 4 vCPUs (Intel Xeon).", "r²SCAN single point, 13 runs: from 6 s (5 atoms, 196 k-points, spin-polarised) to 20 s (10 atoms, 256 k-points, spin-polarised, light settings) on 4 vCPUs, summing to 2.7 min.", "r²SCAN relaxation, 2 runs (5 atoms, 864 k-points, spin-polarised, 5 steps): 28 to 67 s each on 4 vCPUs (Intel Xeon).", "r²SCAN single point with band energies (5 atoms, 864 k-points, bands at 396 k-points): 18 s on 4 vCPUs (Intel Xeon 6975P-C).", "Together these used 19 vCPU-minutes."]}}